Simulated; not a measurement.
{"formula": "BaRhSbO6", "space_group": "P312", "property": "altermagnetism and spin splitting", "method": {"name": "r²SCAN", "program": "dft", "known_error": "Its classing of a given order agreed with a second analysis for all 137 antiferromagnets in our tests, so it is as sure as the calculated order and structure."}, "notes": ["The values leave out spin–orbit coupling.", "The remaining notes are on the crystal's structure and ground state.", "The magnetic orders were compared without spin–orbit coupling, which is strong on Rh, and can change which is lowest.", "r²SCAN can choose the wrong magnetic order, or give one to a crystal that really has none."], "caution": "The crystal's structure or ground state is in some doubt; see the notes after the results.", "values": {"is_altermagnet": false, "largest_spin_moment_within_a_sphere_μB": 0.91}, "structure": {"cell": {"a": 5.269, "c": 5.772}, "sites": [["Ba", "1a", 0, 0, 0], ["Rh", "1d", "1/3", "2/3", 0.5], ["Sb", "1f", "2/3", "1/3", 0.5], ["O", "6l", 0.0051, 0.3908, 0.3065]], "relaxed_in": "r²SCAN", "starting_structure": "a calculated one from the Alexandria database"}, "ground_state": {"method": "r²SCAN", "program": "dft", "energy_above_hull_meV_per_atom": 50, "magnetic_order": "antiferromagnetic"}, "notes_on_the_results": {"notes": ["In the calculated order, spins are parallel out to 5.27 Å, and opposed in all of the Rh–Rh pairs at 5.77 Å and in all at 7.82 Å. The real crystal's pattern can be another.", "It isn't an altermagnet, since a translation takes one spin's atoms to the other's, which makes the two spins' bands the same at every k-point. None of the orders that were searched is one.", "The remaining notes are on the crystal's structure and ground state.", "Without a U, the gap in r²SCAN of a compound with moments on an open d shell can be several times too narrow."]}}